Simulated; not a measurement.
{"formula": "BaMo2(P2O7)2", "space_group": "C2/c", "property": "magnetic ground state among collinear orders", "method": {"name": "r²SCAN+U (U = 2.7 eV on Mo)", "program": "dft", "known_error": "On oxides and halides with a U in our tests, it told rightly whether a magnet has a net moment or is an antiferromagnet in 158 of 184, missed measured ordered moments by 0.3 μB on average, and gave an order to 10 of 11 that really have none. Its competing phases and elements may have used one too. Put on one zero, their energies agreed within 0.13 meV per atom in nine of ten, but about one magnetic run in fifty ended in another state."}, "notes": ["The moments are spins alone, and a site's is that within a sphere whose radius is about 0.4 of its atom's shortest bond. That holds only a third to three quarters of a 4d or 5d ion's spin.", "A label such as Mo1 counts that element's sites, in the structure's order.", "The gap in r²SCAN+U may be too narrow, but a U on Mo or W can also open a gap in a crystal that is really a metal."], "caution": "Some of these results are doubtful; see the notes after them.", "values": {"magnetic_order": "ferrimagnetic", "kind_of_order_is_decided_in_this_method": false, "net_moment_μB_per_formula_unit": 3.0, "magnetisation_T": 0.13, "site_moments_μB": {"Mo1": [1.78, -1.78], "Mo2": 1.78}, "list_of_orders": [{"order": "the ground state's order (spins opposed in all of the Mo1–Mo1 pairs at 4.94 Å, none of the Mo2–Mo2 pairs at 5.05 Å, half of the Mo1–Mo2 pairs at 5.41 Å and half at 5.44 Å)", "energy_meV_per_magnetic_atom": -1.3}, {"order": "spins opposed in all of the Mo1–Mo1 pairs at 4.94 Å, all of the Mo2–Mo2 pairs at 5.05 Å, half of the Mo1–Mo2 pairs at 5.41 Å and all at 5.44 Å", "energy_meV_per_magnetic_atom": -1.2}, {"order": "spins opposed in all of the Mo1–Mo1 pairs at 4.94 Å, all of the Mo2–Mo2 pairs at 5.05 Å, half of the Mo1–Mo2 pairs at 5.41 Å and half at 5.44 Å", "energy_meV_per_magnetic_atom": -0.9}, {"order": "parallel spins", "energy_meV_per_magnetic_atom": 0}]}, "structure": {"cell": {"a": 10.884, "b": 10.68, "c": 9.871, "beta": 103.68}, "sites": [["Ba", "4c", 0.25, 0.25, 0], ["Mo", "4a", 0, 0, 0], ["Mo", "4e", 0, 0.4507, 0.25], ["P", "8f", 0.055, 0.3086, 0.5588], ["P", "8f", 0.2239, 0.0454, 0.301], ["O", "8f", 0.0154, 0.1783, 0.5937], ["O", "8f", 0.0379, 0.402, 0.9018], ["O", "8f", 0.0632, 0.3193, 0.4093], ["O", "8f", 0.1342, 0.0859, 0.1659], ["O", "8f", 0.1622, 0.0131, 0.4182], ["O", "8f", 0.1851, 0.4405, 0.2125], ["O", "8f", 0.1917, 0.3291, 0.6609]], "relaxed_in": "r²SCAN+U (U = 2.7 eV on Mo)", "starting_structure": "a measured one from the Crystallography Open Database"}, "ground_state": {"method": "r²SCAN+U", "program": "dft", "energy_above_hull_meV_per_atom": 0}, "notes_on_the_results": {"notes": ["By their coarse meshes of k-points, the list's energies can be several meV off.", "The magnetic order is undecided, since the lowest states are too close to rank with confidence. One of them has opposed spins and no net moment, and the values are for another. Spins are opposed in all of the Mo1–Mo1 pairs at 4.94 Å and in none of the Mo2–Mo2 pairs at 5.05 Å.", "This is the lowest state found from 11 collinear starts. The list's distances and energies, per Mo, are from rougher runs with fewer k-points, on the structure relaxed from parallel spins. With the full k-points, and relaxed only where that promised a gain, this state lies 1.3 meV per Mo below parallel spins. Relaxing this order promised next to no gain, so its structure is the one to which the parallel start relaxed. The gap depends on the order: in r²SCAN+U and on the same k-points, another state, with opposed spins and no net moment, has a gap that is 0.08 eV wider. In the rougher runs, an opposed order at −0.7 meV per Mo has a gap in r²SCAN+U that is 0.23 eV wider than parallel spins'. The list leaves out further states, from −0.7 up."]}}